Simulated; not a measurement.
{"formula": "RbBaPaO4", "space_group": "I4mm", "property": "refractive index and optical absorption", "method": {"name": "r²SCAN with spin–orbit coupling, by independent particles, with the shift that would give HSE06's gap without the coupling, and without excitons, local fields or phonons", "program": "dft", "known_error": "In our tests it missed 15 measured gaps of compounds of Tl, Pb or Bi by 0.4 eV on average, mostly too low, and eight refractive indices were 4% too high."}, "notes": ["Each transition is smeared by 0.1 eV, which limits how well an onset is placed.", "r²SCAN misplaces the f levels of Pa, so the transitions from or to them are unreliable.", "The remaining notes are on the crystal's structure and ground state.", "Few compounds of Pa have been made, so a missing competing phase is likelier than usual.", "Where empty 5f levels set the gap, that in r²SCAN can be far narrower than a hybrid functional's, and we haven't tested it against measurement.", "With spin–orbit coupling a gap in r²SCAN is usually too narrow, so it needn't be nearer the real one than the gap without."], "structure": {"cell": {"a": 4.439, "c": 13.6}, "sites": [["Rb", "2a", 0, 0, 0], ["Ba", "2a", 0, 0, 0.3008], ["Pa", "2a", 0, 0, 0.6467], ["O", "2a", 0, 0, 0.493], ["O", "2a", 0, 0, 0.8007], ["O", "4b", 0, 0.5, 0.1606]], "relaxed_in": "r²SCAN", "starting_structure": "a calculated one from the Alexandria database"}, "values": {"refractive_index_at_long_wavelengths": 1.85, "electronic_permittivity": 3.42, "refractive_index_at_589_nm": 1.88, "refractive_index_at_589_nm_by_polarisation": {"across c": 1.85, "along c": 1.92}, "birefringence_at_long_wavelengths": 0.069, "birefringence_at_589_nm": 0.071, "abbe_number": 43, "onset_of_direct_absorption_at_1_per_μm_eV": 5.19, "onset_above_band_gap_eV": 0.44, "onset_of_direct_absorption_at_10_per_μm_eV": 6.07, "direct_absorption_at_589_nm_per_μm": 0, "efficiency_of_an_ideal_solar_cell_0.5_μm_thick_by_direct_absorption_percent": 0.0}, "ground_state": {"method": "r²SCAN", "program": "dft", "energy_above_hull_meV_per_atom": 6, "magnetic_order": "none"}, "notes_on_the_results": {"notes": ["Every transition is moved up by 1.56 eV, which without the coupling would make the least direct gap 5.21 eV, as in HSE06. The coupling narrows r²SCAN's least direct gap by 0.37 eV, to 3.28 eV, which the shift makes 4.84 eV. It narrows r²SCAN's band gap by 0.46 eV, and the same change turns the 5.21 eV in HSE06 into 4.75 eV.", "Direct absorption that is under 1 per μm, but can still matter in a thick piece, begins at the least direct gap of 4.84 eV.", "The polarisations' onsets lie close together: their spread, from where one reaches 1 per μm to where all do, is 0.06 eV.", "Up to 12 eV, the mean ε₂, smoothed by 0.1 eV, has a peak of 5.0 at 9.1 eV.", "Without the coupling, by the same functional and shift, absorption would reach 1 per μm at 5.75 eV, which is 0.54 eV above its band gap of 5.21 eV; the spread between polarisations would be 0.44 eV; the index at 589 nm would be 1.88; the Abbe number would be 42.5; a film's efficiency would be 0.0%."]}, "run_times": {"this_property": ["HSE06 single point with band energies (7 atoms, 75 k-points, bands at 5 k-points): 61 s on 16 vCPUs (Intel Xeon).", "r²SCAN+SOC single point with band energies (7 atoms, 75 k-points, with a search for the band edges over many further k-points): 7 s on 16 vCPUs (AMD EPYC).", "r²SCAN+SOC single point with independent-particle optics (7 atoms, 147 k-points, 18,375-point k-mesh for the optics, 88 empty bands): 28 min on 32 vCPUs (Intel Xeon).", "r²SCAN single point with independent-particle optics (7 atoms, 147 k-points, 18,375-point k-mesh for the optics, 72 bands): 52 s on 16 vCPUs (AMD EPYC).", "r²SCAN single point with independent-particle optics (7 atoms, 147 k-points, 72 bands, k·p interpolation between the k-points): 49 s on 4 vCPUs (Intel Xeon).", "Together these used 15 vCPU-hours."]}}